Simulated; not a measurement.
{"material": "amorphous SiO₂/largely crystalline HfO₂ with an oxide layer of 75% Lu and 25% Al", "family": "dipole layers between amorphous silica and largely crystalline hafnia", "design": {"dopant": "Al", "codopant": "Lu", "share": 75}, "added_cations_1e14_per_cm2": {"Al": 1.81, "Lu": 5.44}, "method": "Learned potentials made this structure. NEP89 quenched the two films, and PET-MAD relaxed them, and then, with every mass set to 25 u, melted the middle of the stack at 5000 K, held it at 3200 K for 4.5 ps, cooled it to 1400 K in 9 ps and then to 100 K, and relaxed it. r²SCAN at 500 eV (PAW, Γ point, dipole correction) then relaxed it for up to 12 steps, towards 0.12 eV/Å. Atoms tagged 0 stayed where the potentials put them, and those tagged 2 moved as one body. The undoped stacks' and crystalline oxides' values were calculated beforehand in the DFT code, with the same PAW files. A threshold shift is the vacuum step of a blank, which is the same stack with a layer of HfO₂, less this stack's.", "check_against_measurements": "This method missed its check: for six elements, differences between mean shifts were 0.32 V off, where 0.25 was allowed and predicting no change gives 0.44. That supports a large change's direction, and not its size. The other quantities are unchecked. Measured with Al alone, in other stacks: +40 mV for each 10¹⁴/cm² (Suarez-Segovia et al., IEEE Electron Device Letters), and +0.12 V for 0.56 nm of its oxide (Zheng et al., IEEE Transactions on Electron Devices, 2022). No measured shift was compared for Lu.", "limits": "There is no silicon channel, gate metal or fixed charge, and the layer was put at the interface by hand. The potentials have no explicit long-range electrostatics. PET-MAD's energies favour large dipoles more than r²SCAN's do, so it probably exaggerates differences between layers. The slab's free faces can set its gap. The melt's height is fixed by an assumed volume for each oxide, which the added thickness mostly repeats.", "note": "This is one small glass. Its step scatters from glass to glass by 0.6 to 1.2 V, depending on the layer, so only the mean of many is a prediction. A state's shares are as the DFT code divides it among the atoms, and another division would give other shares.", "zero_of_the_shifts": "The blank only adds HfO₂ to HfO₂, which should shift nothing, yet its vacuum step lies 0.26 ± 0.05 V from that of the stack with no layer, for an unknown cause. So the zero of these shifts is unsure by about that much, and those from the blank were mostly more negative than the measured ones. This layer's mean shift is negative from the blank and positive from the stack with no layer, so the calculation doesn't show which way it moves a threshold.", "threshold_shift_of_all_cells_V": {"mean": -0.116, "standard_error": 0.075, "cells": 128, "mean_from_the_stack_with_no_layer": 0.149}, "r2SCAN": {"vacuum_step_hafnia_less_silica_eV": -0.779, "slab_gap_eV": 3.73, "highest_filled_state_shares": {"O": 0.85, "Si": 0.01, "Hf": 0.01, "Lu": 0.13, "Al": 0.0}, "lowest_empty_state_shares": {"O": 0.47, "Si": 0.01, "Hf": 0.48, "Lu": 0.04, "Al": 0.01}, "threshold_shift_V": -0.814, "largest_force_left_eV_per_angstrom": 0.076, "dopants": {"Al": {"effective_coordination_number": 4.25, "oxygen_bond_angstrom": 1.814, "share_of_its_oxygens_on_Si": 0.11, "share_of_its_oxygens_on_Hf": 0.78}, "Lu": {"effective_coordination_number": 4.84, "oxygen_bond_angstrom": 2.181, "share_of_its_oxygens_on_Si": 0.08, "share_of_its_oxygens_on_Hf": 0.84}}, "Si_O_Si_bridges": 46, "oxygens_on_one_Si": 4, "O_O_bonds": 0}, "structure_from_the_learned_potentials": {"cell_angstrom": [10.5, 10.5, 29.0], "elements": "O O O Si O O Si O O Si Si Si O O Si Si O Si O Si O Si Si Si O O Si O Si O O O Si Si O O Si O O Si O O Si O O O O O O O O O O Si O Si Si O O Si O O O O O O O O Si O O O O O O O Hf Hf Hf Hf Hf Hf O Hf O Hf O O O O Hf O Hf O O O Hf O O Hf O O O O O O Hf Hf O O O O Hf Hf O O O O O O O O O O Hf O O O O O Hf Hf Hf Hf O Hf O Hf O O O O O Hf Lu O O O O O Lu O Lu Al O O Lu O O Lu O Lu Al O", "tags": "10010000100000111011110111110010001010000100001011110011000110000111010121122221211111121222112222112211111121212121211121222121221122221212122111111111111111111111", "positions_angstrom": [[1.286, 10.209, 12.813], [1.394, 6.51, 7.461], [8.62, 4.161, 5.204], [0.483, 6.479, 11.038], [8.257, 10.079, 8.743], [5.277, 7.773, 5.675], [3.845, 8.242, 6.243], [9.301, 0.424, 6.642], [5.295, 8.304, 10.141], [4.896, 7.31, 8.954], [1.675, 0.043, 8.829], [8.517, 4.153, 8.331], [9.757, 8.275, 7.375], [2.667, 0.768, 7.792], [8.464, 10.283, 10.38], [7.042, 2.496, 11.102], [5.719, 2.074, 12.046], [6.628, 7.547, 6.529], [4.213, 6.029, 9.734], [1.673, 0.964, 11.78], [4.092, 1.986, 9.936], [6.425, 8.11, 11.283], [4.367, 3.67, 6.246], [5.061, 6.966, 13.407], [9.875, 9.79, 11.033], [9.695, 5.672, 11.675], [8.18, 5.347, 11.168], [0.811, 7.748, 11.975], [2.022, 5.938, 6.078], [6.277, 7.185, 8.096], [7.408, 9.347, 11.147], [3.202, 4.806, 6.112], [3.911, 0.792, 6.781], [8.727, 9.536, 7.293], [6.473, 2.761, 9.604], [3.847, 7.892, 7.847], [0.107, 9.145, 12.377], [3.892, 2.138, 5.823], [4.679, 3.568, 7.836], [0.535, 7.675, 8.181], [0.061, 2.708, 6.372], [7.691, 3.861, 11.755], [7.195, 4.681, 5.874], [7.486, 8.92, 6.461], [1.434, 8.998, 8.425], [0.747, 5.16, 5.362], [6.292, 1.74, 16.025], [3.81, 9.864, 6.001], [0.044, 7.031, 9.584], [8.116, 1.295, 10.938], [5.625, 8.342, 12.673], [3.135, 1.556, 12.342], [7.202, 4.192, 7.412], [10.064, 4.243, 6.023], [7.193, 6.654, 11.249], [3.471, 5.529, 11.115], [5.148, 2.332, 8.764], [7.341, 6.294, 5.813], [0.371, 0.977, 8.628], [4.172, 2.432, 11.484], [2.064, 0.189, 10.382], [2.702, 7.331, 5.489], [9.688, 4.899, 7.474], [8.979, 2.593, 8.448], [5.714, 4.137, 5.396], [1.854, 5.606, 10.954], [3.921, 4.02, 11.496], [8.282, 5.034, 9.609], [9.943, 1.676, 7.496], [3.935, 6.387, 12.404], [5.21, 1.019, 7.777], [4.582, 7.368, 14.885], [9.908, 0.835, 23.796], [0.702, 1.81, 14.771], [5.767, 7.399, 17.367], [1.159, 3.228, 21.781], [2.911, 4.645, 22.262], [1.158, 1.983, 23.368], [8.164, 7.227, 23.372], [6.788, 7.024, 15.58], [6.411, 4.646, 22.261], [4.748, 8.462, 19.605], [4.44, 1.818, 18.016], [7.982, 8.445, 19.691], [0.911, 6.529, 19.506], [9.796, 0.148, 17.989], [6.44, 4.385, 20.094], [8.17, 8.477, 21.789], [6.696, 5.126, 16.4], [1.16, 5.756, 21.981], [9.911, 9.892, 22.274], [1.162, 8.477, 21.788], [1.191, 2.903, 19.755], [9.892, 9.456, 20.081], [9.914, 8.524, 23.751], [2.91, 8.526, 23.744], [8.16, 1.98, 23.366], [2.908, 3.278, 23.737], [4.029, 10.43, 15.265], [7.654, 3.308, 16.259], [9.909, 3.276, 23.742], [4.659, 0.507, 21.978], [1.745, 0.348, 17.665], [8.312, 1.693, 17.574], [6.238, 7.144, 19.891], [2.934, 9.664, 20.093], [6.536, 5.669, 18.448], [6.292, 0.778, 17.891], [4.662, 5.76, 21.973], [6.396, 1.881, 19.513], [6.408, 3.277, 23.732], [2.891, 4.407, 20.135], [2.908, 9.894, 22.271], [10.054, 5.443, 18.391], [2.915, 6.083, 23.79], [1.864, 8.616, 15.512], [8.162, 0.504, 21.982], [9.973, 4.299, 20.158], [0.703, 6.212, 16.876], [9.823, 10.05, 15.999], [2.91, 0.837, 23.793], [3.116, 7.648, 18.526], [1.158, 0.505, 21.983], [4.657, 3.233, 21.778], [6.409, 9.894, 22.27], [6.347, 9.678, 20.156], [6.412, 6.083, 23.789], [4.636, 9.876, 18.098], [8.166, 3.228, 21.78], [8.162, 5.756, 21.978], [0.08, 7.921, 16.064], [4.65, 3.162, 19.584], [4.658, 1.983, 23.362], [4.663, 7.23, 23.368], [9.91, 6.082, 23.794], [9.911, 4.643, 22.266], [0.155, 8.675, 17.92], [1.162, 7.228, 23.373], [1.106, 4.007, 18.124], [6.413, 8.525, 23.742], [2.885, 1.844, 19.88], [4.661, 8.482, 21.786], [6.407, 0.837, 23.791], [1.26, 8.435, 19.588], [2.639, 5.542, 18.307], [4.665, 4.734, 18.256], [7.943, 9.775, 18.177], [10.182, 1.614, 19.415], [6.94, 9.231, 15.156], [6.384, 6.129, 13.783], [3.849, 8.6, 16.371], [8.729, 7.26, 15.7], [5.908, 0.431, 14.375], [8.591, 9.808, 14.711], [8.112, 0.779, 13.886], [0.525, 2.042, 11.786], [9.714, 2.232, 13.526], [8.329, 4.272, 18.027], [8.483, 6.753, 18.729], [8.31, 2.834, 19.645], [8.731, 3.598, 14.781], [1.852, 0.311, 15.421], [3.221, 0.589, 18.643], [9.665, 8.868, 13.648]]}, "structure_after_r2SCAN": {"cell_angstrom": [10.5, 10.5, 29.0], "elements": "O O O Si O O Si O O Si Si Si O O Si Si O Si O Si O Si Si Si O O Si O Si O O O Si Si O O Si O O Si O O Si O O O O O O O O O O Si O Si Si O O Si O O O O O O O O Si O O O O O O O Hf Hf Hf Hf Hf Hf O Hf O Hf O O O O Hf O Hf O O O Hf O O Hf O O O O O O Hf Hf O O O O Hf Hf O O O O O O O O O O Hf O O O O O Hf Hf Hf Hf O Hf O Hf O O O O O Hf Lu O O O O O Lu O Lu Al O O Lu O O Lu O Lu Al O", "tags": "10010000100000111011110111110010001010000100001011110011000110000111010121122221211111121222112222112211111121212121211121222121221122221212122111111111111111111111", "positions_angstrom": [[1.273, 10.24, 12.796], [1.394, 6.51, 7.461], [8.62, 4.161, 5.204], [0.477, 6.501, 11.043], [8.257, 10.079, 8.743], [5.277, 7.773, 5.675], [3.845, 8.242, 6.243], [9.301, 0.424, 6.642], [5.292, 8.329, 10.121], [4.896, 7.31, 8.954], [1.675, 0.043, 8.829], [8.517, 4.153, 8.331], [9.757, 8.275, 7.375], [2.667, 0.768, 7.792], [8.467, 10.296, 10.372], [7.041, 2.504, 11.097], [5.713, 2.091, 12.034], [6.628, 7.547, 6.529], [4.212, 6.031, 9.724], [1.671, 0.986, 11.763], [4.087, 1.996, 9.928], [6.423, 8.13, 11.264], [4.367, 3.67, 6.246], [5.05, 7.011, 13.381], [9.892, 9.813, 10.986], [9.686, 5.691, 11.671], [8.172, 5.364, 11.162], [0.792, 7.777, 11.971], [2.022, 5.938, 6.078], [6.277, 7.185, 8.096], [7.422, 9.352, 11.137], [3.202, 4.806, 6.112], [3.911, 0.792, 6.781], [8.727, 9.536, 7.293], [6.472, 2.765, 9.598], [3.847, 7.892, 7.847], [0.091, 9.184, 12.353], [3.892, 2.138, 5.823], [4.679, 3.568, 7.836], [0.535, 7.675, 8.181], [0.061, 2.708, 6.372], [7.684, 3.873, 11.748], [7.195, 4.681, 5.874], [7.486, 8.92, 6.461], [1.434, 8.998, 8.425], [0.747, 5.16, 5.362], [6.218, 1.819, 15.958], [3.81, 9.864, 6.001], [0.042, 7.032, 9.58], [8.111, 1.305, 10.927], [5.608, 8.38, 12.638], [3.135, 1.57, 12.329], [7.202, 4.192, 7.412], [10.064, 4.243, 6.023], [7.175, 6.664, 11.215], [3.464, 5.543, 11.105], [5.148, 2.332, 8.764], [7.341, 6.294, 5.813], [0.371, 0.977, 8.628], [4.166, 2.45, 11.471], [2.075, 0.194, 10.377], [2.702, 7.331, 5.489], [9.688, 4.899, 7.474], [8.979, 2.593, 8.448], [5.714, 4.137, 5.396], [1.846, 5.625, 10.958], [3.916, 4.034, 11.484], [8.283, 5.032, 9.608], [9.943, 1.676, 7.496], [3.94, 6.411, 12.376], [5.21, 1.019, 7.777], [4.546, 7.417, 14.842], [9.813, 0.834, 23.764], [0.724, 1.905, 14.71], [5.728, 7.474, 17.322], [1.064, 3.227, 21.748], [2.816, 4.644, 22.229], [1.064, 1.981, 23.336], [8.07, 7.226, 23.339], [6.766, 7.102, 15.561], [6.316, 4.645, 22.229], [4.663, 8.497, 19.584], [4.348, 1.875, 17.963], [7.893, 8.479, 19.656], [0.84, 6.552, 19.476], [9.709, 0.191, 17.954], [6.354, 4.406, 20.053], [8.075, 8.475, 21.757], [6.671, 5.203, 16.359], [1.065, 5.754, 21.949], [9.816, 9.89, 22.242], [1.067, 8.476, 21.756], [1.113, 2.919, 19.72], [9.798, 9.461, 20.06], [9.82, 8.522, 23.718], [2.815, 8.524, 23.712], [8.065, 1.979, 23.334], [2.813, 3.277, 23.704], [4.007, 10.473, 15.247], [7.595, 3.364, 16.221], [9.814, 3.275, 23.709], [4.564, 0.506, 21.945], [1.666, 0.448, 17.625], [8.232, 1.732, 17.522], [6.146, 7.169, 19.844], [2.84, 9.69, 20.053], [6.456, 5.706, 18.415], [6.203, 0.833, 17.816], [4.567, 5.758, 21.941], [6.308, 1.91, 19.443], [6.313, 3.275, 23.7], [2.799, 4.432, 20.089], [2.813, 9.892, 22.238], [9.971, 5.468, 18.37], [2.82, 6.081, 23.757], [1.833, 8.667, 15.508], [8.067, 0.502, 21.95], [9.894, 4.323, 20.119], [0.649, 6.252, 16.868], [9.809, 10.115, 15.958], [2.815, 0.836, 23.76], [3.046, 7.675, 18.474], [1.063, 0.504, 21.951], [4.562, 3.232, 21.746], [6.315, 9.893, 22.238], [6.255, 9.694, 20.13], [6.317, 6.082, 23.756], [4.557, 9.932, 18.083], [8.071, 3.227, 21.748], [8.068, 5.755, 21.945], [0.062, 7.964, 16.058], [4.562, 3.201, 19.539], [4.564, 1.982, 23.33], [4.568, 7.228, 23.336], [9.816, 6.08, 23.762], [9.817, 4.642, 22.234], [0.102, 8.735, 17.899], [1.067, 7.227, 23.34], [1.011, 4.02, 18.083], [6.318, 8.524, 23.709], [2.815, 1.867, 19.858], [4.566, 8.48, 21.753], [6.313, 0.835, 23.758], [1.171, 8.45, 19.572], [2.541, 5.568, 18.243], [4.589, 4.782, 18.213], [7.86, 9.822, 18.147], [10.099, 1.639, 19.386], [6.906, 9.32, 15.111], [6.382, 6.191, 13.757], [3.823, 8.634, 16.355], [8.697, 7.364, 15.677], [5.861, 0.502, 14.313], [8.568, 9.882, 14.68], [8.108, 0.871, 13.873], [0.532, 2.072, 11.738], [9.718, 2.318, 13.496], [8.256, 4.303, 17.997], [8.414, 6.789, 18.705], [8.227, 2.857, 19.607], [8.751, 3.667, 14.809], [1.805, 0.372, 15.408], [3.143, 0.632, 18.606], [9.606, 8.939, 13.586]]}, "run_times": ["melt and quench of 2 cells with the learned potential PET-MAD, 64 runs (164 atoms): 2,341 to 5,345 s each on 4 vCPUs (AMD EPYC, Intel Xeon).", "r²SCAN relaxation, 128 runs (164 atoms): 129 to 1,800 s each on 16 vCPUs (AMD EPYC, Intel Xeon).", "HSE06 single point, 4 runs (164 atoms): 453 to 1,175 s each on 16 vCPUs (AMD EPYC, Intel Xeon)."]}